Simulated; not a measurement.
{"material": "amorphous Si₆₃La₃₇ oxynitride with 30% N", "nominal_atomic_percent": {"La": 14.35, "N": 18.36, "O": 42.85, "Si": 24.44}, "how_its_cells_were_made": "The learned potential PET-MAD-S 1.6 cooled 6 melts of about 98 atoms (starting temperature 3900 to 4100 K) at 86 to 91 K/ps, with its pressure corrected to DFT's, to 45% of their starting temperature, and then to 300 K in a few ps. VASP, in r²SCAN+rVV10 without spin, then relaxed each glass's atoms and volume at 0 K. Springs kept the hot anions from pairing. So fast a quench leaves more disorder than a real glass has, and the composition may really crystallise or unmix.", "cells": 6, "density": {"method": "The volume that VASP's r²SCAN+rVV10 gave after the learned potential's quench.", "known_error": "It was 4% from the measured density (root mean square) in 45 oxide glasses and dense films.", "g_per_cm3": 4.33}, "thermal_conductivity": {"method": "Calculated by the harmonic theory of Allen and Feldman, in r²SCAN+rVV10 without spin, by our plane-wave PAW DFT code. That relaxed each cell's atoms again at its volume, to 0.003 eV/Å, and found its force constants by perturbation theory, at 500 eV and Γ. They were interpolated to 4×4×4 wavevectors, with the long-ranged forces of the Born charges. A mode's diffusivity sums its couplings to the others by the heat flux, and we gave that sum's delta function a Gaussian's standard deviation of 1.3 to 1.4 meV, which is four spacings of the lower half of the modes. The modes have Bose–Einstein statistics, and the structure is frozen at every temperature. Anharmonicity, the long free paths of sound waves, any electrons' heat and a film's interfaces are left out.", "known_error": "It usually reads low, and it failed its check on films. For about 55 bulk oxide glasses at room temperature, it gave a median 0.8 of the measured value, and 0.65 to 1.1 for eight in ten. About a quarter of those were measured as diffusivities, which we multiplied by our own heat capacities. For 19 oxide and nitride films the median was 0.8 too, but that range was 0.5 to 1.6, and it predicted the changes between one laboratory's films no better than assuming none. In–Zn and In–Ga–Zn oxides read 0.45 to 0.75, and no oxide of Hf or Zr could be checked. Other temperatures are nearly unchecked, and the cold values can be much lower still, as Si₃N₄'s was at 100 K.", "numerical_tests": "In tests on three to fourteen oxide cells each, other k-points, a higher cutoff or HSE06 moved the value at 300 K by under 2%. Twice the atoms moved Al₂O₃'s by 2%, and SiO₂'s by −1 ± 8%. VASP's force constants, with our own sum, agreed within 3% in two cells.", "at_300_k_w_per_m_k": 0.672, "its_standard_error_over_the_cells": 0.01, "by_cell_at_300_k_w_per_m_k": {"1": 0.711, "2": 0.644, "3": 0.644, "4": 0.651, "5": 0.685, "6": 0.696}, "thermal_diffusivity_at_300_k_mm2_per_s": 0.339, "by_temperature_w_per_m_k": {"100 K": 0.344, "150 K": 0.468, "200 K": 0.558, "250 K": 0.623, "300 K": 0.672, "400 K": 0.738, "500 K": 0.778, "600 K": 0.804}}, "minimum_thermal_conductivity": {"method": "Cahill and Pohl's formula, for comparison, with the speeds of sound from Voigt's averages of VASP's r²SCAN+rVV10 elastic constants. For those a learned potential proposed how the ions follow a strain.", "known_error": "For about 75 oxides and nitrides, the value at 300 K was a median 1.0 times the measured one, and 0.7 to 1.6 for eight in ten. Such cells' Young's moduli average about a fifth under the measured ones, so the speeds are probably a tenth low.", "longitudinal_and_transverse_speeds_km_per_s": [5.42, 2.83], "at_300_k_w_per_m_k": 0.95, "at_high_temperature_w_per_m_k": 1.1}, "thermodynamics": {"method": "Our harmonic sums over the same r²SCAN+rVV10 modes of our DFT code, at constant volume.", "known_error": "They weren't checked against measurements. They leave out anharmonicity, expansion, the glass transition and the configurational entropy.", "heat_capacity_j_per_g_k": {"100 K": 0.187, "150 K": 0.277, "200 K": 0.35, "250 K": 0.409, "300 K": 0.457, "400 K": 0.527, "500 K": 0.572, "600 K": 0.602}, "vibrational_entropy_at_300_k_j_per_k_and_mole_of_atoms": 17.4, "zero_point_energy_mev_per_atom": 87.7}, "vibrations": {"method": "Our sums over the same harmonic r²SCAN+rVV10 modes and Allen–Feldman diffusivities of our DFT code, with the cells pooled. A participation ratio is 1 where all atoms share a mode's energy equally.", "known_error": "They weren't checked against measurements. In four cells of various glasses, VASP's wavenumbers agreed within about 5 cm⁻¹ (root mean square). So small a cell describes the lowest band poorly, and overstates a localised mode's participation ratio.", "columns": ["per cent of the modes", "their mean diffusivity in mm²/s", "per cent of the conductivity at 300 K", "their mean participation ratio at Γ", "per cent of the infrared intensity at Γ, by the Born charges of every cell"], "by_wavenumber_per_cm": {"0 to 100": [9.1, 0.562, 22.5, 0.16, 1.1], "100 to 200": [15.3, 0.391, 25.5, 0.31, 6.0], "200 to 300": [13.2, 0.317, 16.5, 0.4, 6.2], "300 to 400": [12.2, 0.324, 14.0, 0.4, 6.3], "400 to 500": [11.3, 0.326, 11.3, 0.41, 9.3], "500 to 600": [7.3, 0.223, 4.3, 0.33, 6.2], "600 to 700": [5.1, 0.119, 1.3, 0.22, 3.5], "700 to 800": [5.1, 0.132, 1.1, 0.19, 9.2], "800 to 900": [6.9, 0.129, 1.2, 0.14, 17.5], "900 to 1000": [7.4, 0.2, 1.5, 0.16, 18.6], "1000 to 1100": [4.9, 0.192, 0.7, 0.11, 10.8], "1100 to 1200": [1.8, 0.121, 0.1, 0.04, 4.3], "1200 to 1300": [0.3, 0.03, 0.0, 0.02, 0.8]}}, "dielectric_response": {"method": "Perturbation theory in r²SCAN+rVV10 by our DFT code, on a shifted 2×2×2 mesh, with the ions' part from the harmonic modes at Γ. One soft mode can dominate that part in a cell, so these are medians over every cell.", "known_error": "These weren't themselves checked against measurements. In 356 oxide cells both constants were a median 2% above those of a method in VASP, whose static constant erred by about 25% against measured oxides. That one was 1.6 to 1.8 times too high for five of nine films with much La or Zr, and only 0.4 to 0.6 of the four highest measured constants, those of Nb₂O₅, SrTa₂O₆, LaLuO₃ and a bismuth borate.", "electronic_dielectric_constant": 3.62, "static_dielectric_constant": 13.6, "mean_born_charges_e": {"La": 4.04, "N": -2.43, "O": -2.11, "Si": 3.17}}, "run_times": ["r²SCAN+rVV10 relaxation, perturbation theory with a field and Allen–Feldman sums in our DFT code, 6 runs (98 atoms): 415 to 557 s each on 16 vCPUs (AMD EPYC)."]}